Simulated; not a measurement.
{"material": "amorphous Co₈₃B₁₂Cr₅", "nominal_atomic_percent": {"B": 12.0, "Co": 83.0, "Cr": 5.0}, "how_its_cells_were_made": "The learned potential PET-OMat-S 1.0 cooled 4 melts of about 100 atoms (starting temperature 2600 to 2700 K) at 73 to 75 K/ps, with its pressure corrected to DFT's, to 45% of their starting temperature, and then to 300 K in a few ps. VASP, in r²SCAN at one k-point, with collinear spin from a ferromagnetic start, then relaxed each glass's atoms and volume at 0 K. So fast a quench leaves more disorder than a real glass has, and the composition may really crystallise or unmix.", "cell": "Number 2 of 4. One cell's values scatter about the glass's.", "atoms_in_the_cell": {"B": 12, "Co": 84, "Cr": 5}, "structure": {"method": "A learned potential's quench, relaxed in r²SCAN by VASP.", "cubic_cell_side_angstrom": 10.158, "positions_angstrom": {"B": [[5.06, 7.04, 0.63], [7.7, 9.19, 1.33], [1.81, 9.05, 3.38], [2.57, 7.61, 2.68], [3.58, 2.0, 8.42], [3.5, 1.27, 4.47], [0.9, 1.74, 5.81], [8.0, 8.15, 2.88], [9.56, 4.36, 2.81], [1.5, 4.86, 8.05], [4.28, 9.73, 9.75], [5.54, 5.47, 1.56]], "Co": [[4.92, 8.05, 6.7], [1.42, 7.4, 4.51], [4.11, 5.24, 9.75], [1.01, 1.89, 0.97], [3.47, 2.9, 0.14], [3.54, 3.93, 5.2], [3.81, 8.63, 4.11], [5.23, 2.33, 4.93], [6.94, 0.57, 5.75], [9.51, 7.93, 1.04], [4.42, 7.84, 9.02], [6.66, 7.21, 8.52], [7.38, 2.03, 8.01], [3.7, 10.16, 7.93], [9.75, 4.16, 0.74], [6.19, 9.73, 7.95], [7.05, 2.42, 3.54], [5.31, 0.53, 3.56], [7.39, 4.63, 7.88], [8.97, 6.99, 5.01], [8.93, 2.49, 2.14], [4.47, 10.15, 5.74], [0.67, 6.31, 6.65], [4.58, 0.92, 1.39], [9.81, 4.28, 8.48], [4.98, 5.85, 7.63], [7.83, 0.02, 3.49], [1.34, 9.12, 1.41], [9.01, 6.35, 2.76], [1.35, 3.63, 2.42], [7.59, 3.23, 10.03], [9.71, 2.93, 4.54], [9.51, 2.08, 9.5], [7.51, 4.61, 1.87], [8.55, 5.84, 9.9], [2.49, 8.36, 6.62], [4.79, 6.42, 5.01], [5.42, 3.51, 8.7], [1.95, 2.53, 4.29], [5.4, 1.33, 9.49], [4.5, 6.82, 2.58], [0.56, 6.45, 9.45], [6.88, 1.11, 1.57], [5.25, 1.81, 7.13], [5.64, 4.23, 6.22], [3.34, 4.02, 7.71], [7.76, 0.52, 9.73], [7.51, 2.88, 5.85], [2.9, 1.86, 6.45], [0.3, 8.31, 8.15], [1.78, 4.49, 10.06], [2.86, 5.91, 6.13], [2.68, 0.57, 2.72], [0.37, 1.0, 3.22], [1.52, 2.54, 8.56], [6.73, 6.61, 3.59], [8.88, 0.17, 7.67], [9.3, 0.6, 5.27], [0.02, 8.73, 5.97], [6.34, 5.28, 9.9], [8.38, 8.49, 9.33], [6.91, 6.29, 6.06], [1.16, 0.36, 7.4], [5.57, 3.27, 1.17], [9.31, 0.22, 1.44], [9.88, 8.84, 3.47], [2.8, 5.57, 3.74], [0.5, 5.17, 4.41], [6.04, 9.05, 0.17], [0.31, 10.12, 9.63], [6.32, 8.6, 4.82], [3.79, 8.85, 1.36], [3.86, 2.66, 2.84], [3.47, 4.7, 1.76], [9.58, 2.35, 7.04], [8.8, 6.65, 7.67], [9.07, 4.7, 6.25], [7.81, 8.53, 6.66], [1.26, 3.81, 6.33], [1.88, 0.03, 5.05], [2.25, 8.73, 9.24], [2.66, 0.71, 10.08], [2.65, 6.49, 8.31], [5.93, 8.79, 2.49]], "Cr": [[5.45, 4.5, 3.51], [7.98, 4.67, 4.22], [1.02, 6.08, 1.98], [7.12, 7.07, 1.22], [2.69, 6.86, 0.65]]}}, "density": {"method": "The volume that VASP's r²SCAN gave after the learned potential's quench.", "known_error": "Against 31 measured amorphous metals it was 3% high on average, and its root-mean-square error in a change was 9%.", "g_per_cm3": 8.46}}